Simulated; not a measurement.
{"formula": "Y12Co6Au", "space_group": "Im-3", "property": "orbital make-up of the electronic states", "method": {"name": "r²SCAN, with Löwdin's projections of the states", "program": "our DFT code", "known_error": "In our tests on 61 crystals, our DFT code and VASP agreed within 0.05 eV on a centre and 1 point on a share nine times in ten, but another choice of orbitals often changes a share by 10 to 60% of itself, and typically moves a centre by 0.1 eV, or by 0.3 for an early metal's d and 0.7 for a metal's p."}, "notes": ["Our DFT code projects the states on free atoms' orbitals, made orthogonal by Löwdin's method, and our own script averages over energy, so counts and shares are approximate.", "A shell's centre is the mean energy of the middle 80% of its filled states, over all its element's atoms, and its marks are the means around their 10% and 90% points. Its count includes its share of the bonds, so a formally empty shell has one too.", "Energies are from the Fermi level, and states are counted down to −12 eV, or −17 for Y 4d. A shell may have gaps between its marks, so its centre is a mean and needn't be a level. Weight in a distant band can pull a mark far out, and the centre too.", "Densities of states are of both spins, and are converged to about 5%, except beside narrow peaks and in dips. Those at the Fermi level are averaged over about 0.1 eV, so beside a steep edge they take in its tail.", "The rest of the states lies in shells that aren't named, such as most elements' outer s, or in no orbital, as between the atoms. Most metals' empty p shells aren't projected on, so their neighbours' counts and shares take in part of that weight.", "The d shell of Y is wide enough to take in part of the neighbours' states, so its weight in the filled states and at the Fermi level can be too high.", "These states are calculated without spin–orbit coupling, which would split Au 5d.", "The remaining notes are on the crystal's structure and ground state.", "r²SCAN puts the magnetic metals Cr, Fe and Co too low in energy beside many of their compounds, so one that has been made can seem unstable, most of all where that element is among its competing phases.", "r²SCAN can give a metal moments that are too large, or that the real one lacks, and can choose the wrong order."], "structure": {"cell": {"a": 9.66}, "sites": [["Y", "24g", 0, 0.1916, 0.3002], ["Co", "12e", 0.1118, 0, 0.5], ["Au", "2a", 0, 0, 0]], "relaxed_in": "r²SCAN", "starting_structure": "a calculated one from the Alexandria database"}, "values": {"filled_shells": {"Y 4d": {"electrons_per_atom": 2.1, "centre_eV": -1.48, "lower_mark_eV": -3.3, "upper_mark_eV": -0.3}, "Co 3d": {"electrons_per_atom": 7.9, "centre_eV": -1.77, "lower_mark_eV": -3.0, "upper_mark_eV": -0.7}, "Au 5d": {"electrons_per_atom": 9.6, "centre_eV": -4.42, "lower_mark_eV": -4.5, "upper_mark_eV": -4.2}}, "states_at_the_fermi_level_per_eV_per_atom": 0.84, "mean_states_per_eV_per_atom_in_ranges_from_the_fermi_level": {"−1.5 to 0 eV": 1.24, "−0.3 to 0 eV": 0.92, "0 to 0.3 eV": 0.71, "0 to 1.5 eV": 1.0}, "shares_at_the_fermi_level_percent": {"Y 4d": 59, "Co 3d": 23, "the rest": 18}, "states_at_the_fermi_level_per_eV_per_atom_of_its_element": {"Y 4d": 0.79, "Co 3d": 0.6, "Au 5d": 0.036}}, "ground_state": {"method": "r²SCAN", "program": "our DFT code", "energy_above_hull_meV_per_atom": 52, "magnetic_order": "ferrimagnetic"}, "notes_on_the_results": {"notes": ["Within 1.5 eV of the Fermi level the density of states, per eV and atom and averaged over about 0.1 eV, is highest (1.79) at −1.15 eV. It stays above half of that from −2.58 to −0.18 eV, which reaches beyond those 1.5 eV. Within 1.5 eV of the Fermi level it is lowest (0.64) at +0.20 eV."]}, "run_times": {"this_property": ["Our DFT code, r²SCAN single point with density of states (19 atoms, 5×5×5 k-mesh, 10×10×10 k-mesh for the density of states, spin-polarised): 68 s on 16 vCPUs (AMD EPYC)."]}}